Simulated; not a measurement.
{"formula": "Sr4PdAg3", "space_group": "Pmm2", "property": "plasma frequency and Fermi velocity", "method": {"name": "r²SCAN", "program": "The DFT code and BoltzTraP2 26.3.1", "known_error": "In our tests on 28 metals, its plasma frequencies missed the measured ones by 13% in the median and were mostly too high, most of all in the magnets Fe and FeSn, at 1.7 and 2.6 times the measured."}, "notes": ["BoltzTraP2 interpolated the bands from 6880 irreducible k-points. The sums over the Fermi surface are at 300 K, without spin–orbit coupling. The plasma frequency is Drude's, unscreened. All electrons are taken to have one mean free path λ, which isn't calculated. Correlations that make electrons heavier are left out."], "values": {"plasma_frequency_eV": 3.8, "rms_fermi_velocity_1e5_m_per_s": 5.82, "resistivity_times_mean_free_path_1e-16_ohm_m2": 20.9, "lowest_plasma_frequency_eV": 2.96, "highest_plasma_frequency_eV": 4.63, "resistivity_times_mean_free_path_along_best_axis_1e-16_ohm_m2": 14.6, "resistivity_times_mean_free_path_along_worst_axis_1e-16_ohm_m2": 32.9}, "structure": {"cell": {"a": 4.383, "b": 4.723, "c": 11.785}, "sites": [["Sr", "1a", 0, 0, 0], ["Sr", "1b", 0, 0.5, 0.2935], ["Sr", "1c", 0.5, 0, 0.5223], ["Sr", "1d", 0.5, 0.5, 0.788], ["Pd", "1a", 0, 0, 0.7217], ["Ag", "1b", 0, 0.5, 0.5851], ["Ag", "1c", 0.5, 0, 0.218], ["Ag", "1d", 0.5, 0.5, 0.0804]], "relaxed_in": "r²SCAN", "starting_structure": "a calculated one from the Alexandria database"}, "ground_state": {"method": "r²SCAN", "program": "dft", "energy_above_hull_meV_per_atom": 6, "magnetic_order": "none"}, "notes_on_the_results": {"notes": ["The plasma frequency is 4.63 eV along b, 3.64 along a and 2.96 along c, with a root mean square of 3.80. On their own k-mesh, these sums have 0.50 states per eV and atom at the Fermi level.", "The resistivity times λ is 14.6 × 10⁻¹⁶ Ω m² along b, 22.6 along a and 32.9 along c, with a harmonic mean of 20.9."]}, "run_times": {"this_property": ["r²SCAN single point with band energies (8 atoms, 196 k-points, bands at 64 k-points): 39 s on 4 vCPUs (AMD EPYC).", "r²SCAN single point with band energies, 15 runs (8 atoms, 196 k-points): from 15 s (bands at 158 k-points) to 54 s (bands at 1,260 k-points) on 16 vCPUs (AMD EPYC), summing to 8.9 min.", "BoltzTraP2, band interpolation and Boltzmann transport, 5 runs (8 atoms, 4 bands): from 4 s (392 irreducible k-points) to 36 s (2,520 irreducible k-points) on 4 vCPUs (Intel Xeon), summing to 57 s.", "BoltzTraP2, band interpolation and Boltzmann transport (8 atoms, 4 bands, 6,880 irreducible k-points): 3.1 min on 32 vCPUs (AMD EPYC).", "Together these used 4.1 vCPU-hours."]}}